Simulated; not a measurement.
{"formula": "Ba3Al5", "space_group": "P6_3/mmc", "property": "relaxed structure and formation energy", "method": {"name": "r²SCAN", "program": "dft", "known_error": "On alloys and other crystals with few anions or none in our tests, it missed measured formation enthalpies by 0.05 eV per atom and volumes by 1.5% on average."}, "notes": ["A learned potential took the relaxation's first steps, and DFT finished it. No distortion of lower symmetry was looked for, except any that an order of spins or orbitals brings, so the crystal may be unstable against one.", "The hull is built from a list of measured and predicted phases of these elements, in the same method. Most of those were relaxed by a learned potential and then loosely by DFT, which in a few left the potential's cell as it was.", "The states at the Fermi level are averaged over about 0.1 eV.", "A label such as Ba1 counts that element's sites, in the structure's order.", "The formation energy is relative to bcc Ba and fcc Al.", "Our list of phases has no other structure of this formula, so none was compared."], "structure": {"cell": {"a": 6.04, "c": 14.859}, "sites": [["Ba", "2a", 0, 0, 0], ["Ba", "4f", "1/3", "2/3", 0.126], ["Al", "4f", "1/3", "2/3", 0.6159], ["Al", "6h", 0.8438, 0.6876, 0.25]], "relaxed_in": "r²SCAN", "before_relaxation": {"source": "a calculated one from the Materials Project", "space_group": "P6_3/mmc", "cell": {"a": 6.075, "c": 14.812}, "sites": [["Ba", "2a", 0, 0, 0], ["Ba", "4f", "1/3", "2/3", 0.126], ["Al", "4f", "1/3", "2/3", 0.6171], ["Al", "6h", 0.8451, 0.6902, 0.25]]}}, "values": {"formation_energy_eV_per_atom": -0.294, "energy_above_hull_meV_per_atom": 4, "cohesive_energy_eV_per_atom": 3.3, "band_gap_eV": 0.0, "states_at_fermi_level_per_eV_per_atom": 0.42, "unenhanced_sommerfeld_coefficient_mJ_per_K2_per_mol_of_atoms": 0.98, "density_g_per_cm3": 3.87, "volume_Å3_per_atom": 29.34, "magnetic_order": "none", "dimensions_of_bonding": 3, "is_polar": false, "nearest_neighbours_Å": {"Al–Al": 2.72, "Ba–Al": 3.49}, "neighbours": {"Ba1": "12 Al (6 at 3.89 and 6 at 4.06 Å) and 6 Ba at 3.96 Å", "Ba2": "10 Al (3 at 3.49, 6 at 3.54 and 1 at 3.60 Å) and 4 Ba (1 at 3.68 and 3 at 3.96 Å)", "Al1": "3 Al at 2.72 Å and 7 Ba (3 at 3.49, 1 at 3.60 and 3 at 3.89 Å)", "Al2": "6 Al (2 at 2.72, 2 at 2.83 and 2 at 3.21 Å) and 6 Ba (4 at 3.54 and 2 at 4.06 Å) [distorted icosahedron]"}, "lowest_mixture_of_other_formulas": [{"formula": "Ba21Al40", "space_group": "P31m", "share_of_atoms": 0.545, "formation_energy_eV_per_atom": -0.298, "structure_is_from": "the Materials Project"}, {"formula": "Ba7Al10", "space_group": "R-3m", "share_of_atoms": 0.455, "formation_energy_eV_per_atom": -0.299, "structure_is_from": "the Materials Project"}], "energy_above_that_mixture_meV_per_atom": 4}, "notes_on_the_results": {"notes": ["The relaxed crystal is itself among the listed phases, one from the Materials Project, and the Materials Project or the COD lists a sample in its space group.", "No moments survive from a start with parallel spins."]}, "run_times": {"relaxation_and_ground_state": ["r²SCAN single point, 4 runs (16 atoms): from 9 s (108 k-points, light settings) to 28 s (32 k-points, spin-polarised) on 4 vCPUs (AMD EPYC), summing to 70 s.", "r²SCAN relaxation (16 atoms, 108 k-points, 4 steps): 14 s on 16 vCPUs (Intel Xeon).", "r²SCAN single point with band energies (16 atoms, 147 k-points, bands at 72 k-points): 12 s on 16 vCPUs (Intel Xeon).", "Together these used 12 vCPU-minutes."]}}